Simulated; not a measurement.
{"formula": "Ni4PdPt4", "space_group": "I4/mmm", "property": "optical response and colour of a metal", "method": {"name": "r²SCAN", "program": "dft", "known_error": "In our tests on 21 metals, its reflectance near 633 nm missed the measured one by 4 percentage points in the median, but by 19 to 28 in copper, TiN and AuAl₂, and in an earlier test by 38 in VN."}, "notes": ["The spectrum is that of independent particles, without local fields or spin–orbit coupling. The free electrons' damping isn't calculated, but taken as 0.1 eV. The transitions between bands are smeared by 0.1 eV, and their lifetimes, which would smooth peaks and dips, are left out.", "A reflectance is a flat surface's at normal incidence, and the colour is that of its mirror reflection in daylight. They and ε are means over polarisations. The film is free-standing and has that mean ε, and the sunlight is AM1.5G. The sphere is far smaller than the wavelength, and a value for a range is a mean over photon energy.", "These are the figures of the magnetic order that is given, and can change much with that order. The plasma energy and colour can be far off if the moments are false.", "The lowest plasmon is taken as the first energy at which ε₁ rises through zero with an ε₂ under 2, or under 5 if that zero is sharp.", "The remaining notes are on the crystal's structure and ground state.", "r²SCAN can give a metal moments that are too large, or that the real one lacks, and can choose the wrong order."], "values": {"unscreened_plasma_energy_of_free_electrons_eV": 5.93, "least_unscreened_plasma_energy_over_polarisations_eV": 5.8, "polarisation_of_plasmon_and_onset": "none, as they are those of the mean ε", "lowest_plasmon_eV": null, "interband_onset_eV": null, "reflectance_percent": {"450 nm": 65, "550 nm": 71, "633 nm": 73, "650 nm": 73}, "permittivity_at_633_nm": {"ε1": -18, "ε2": 24}, "interband_ε2": {"0.5 eV": 92, "0.75 eV": 52, "1 eV": 45, "1.25 eV": 40, "1.5 eV": 35, "2 eV": 22, "3 eV": 12, "5 eV": 5.1}, "plasmonic_quality_−ε1/ε2_at_633_nm": 0.75, "colour_CIELAB": {"L*": 87, "a*": -1, "b*": 5, "C*": 5}, "sunlight_absorbed_by_an_opaque_piece_percent": 26, "daylight_through_a_10_nm_film_percent": 19, "width_of_hyperbolic_range_eV": 0.0, "absorption_of_a_small_sphere_in_water_um2_per_um3": {"400 to 700 nm": 14, "700 to 1350 nm": 2.9}, "mean_interband_ε2_from_800_to_2500_nm": 48}, "structure": {"cell": {"a": 8.077, "c": 3.696}, "sites": [["Ni", "8h", 0.3301, 0.3301, 0], ["Pd", "2a", 0, 0, 0], ["Pt", "8i", 0.3247, 0, 0]], "relaxed_in": "r²SCAN", "starting_structure": "a calculated one from the Alexandria database"}, "ground_state": {"method": "r²SCAN", "program": "dft", "energy_above_hull_meV_per_atom": 61, "magnetic_order": "ferromagnetic"}, "notes_on_the_results": {"notes": ["The free electrons' plasma energy is 5.93 eV (6.0 across c and 5.8 along c). The mean ε₁ first rises through zero at 6.63 eV, but with an ε₂ of 4.0 that is too damped to count as a plasmon. With such a loss a zero counts only if its width is under a fifth of its energy, and this one's width is 6.01 eV. The mean ε has no plasmon up to 24 eV.", "The mean ε₂ of the transitions between bands is already over 1 at 0.3 eV, the lowest energy that is looked at, so no onset is given.", "The absorption of a small sphere of it in water has no strong, clear peak between 0.5 and 5 eV, but rises to 100 μm² per μm³ by 5 eV. The sphere's plasmon needs ε₁ near −3.5 and a small ε₂.", "From 6.49 eV to 7.05 eV, ε₁ is negative for one polarisation and positive for another. But to count as hyperbolic it has to be larger in size than ε₂ in both, and no such range is 0.05 eV wide. Within that stretch it comes nearest at 6.94 eV, where ε is −0.22 + 4.3i across c and 0.22 + 4.4i along c."]}, "run_times": {"this_property": ["r²SCAN single point with independent-particle optics (9 atoms, 1,029 k-points, 170 bands, k·p interpolation between the k-points, spin-polarised): 1.9 min on 16 vCPUs (AMD EPYC)."]}}